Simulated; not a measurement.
{"formula": "HgS", "space_group": "P3_221", "property": "point defect", "of": {"defect": "S on Hg's site"}, "method": {"name": "r²SCAN+rVV10 supercell at one k-point, searched from several starting structures in PBEsol, corrected for its size, and set against HSE06's band edges, with the energies of the states that are stable or nearly so from a larger supercell of 144 atoms", "program": "VASP 6.6.1, with our DFT code for the band edges and the permittivity, and pydefect 0.10.1 for the correction", "known_error": "This sort of defect wasn't checked systematically, but donors' levels deeper than 0.1 eV were 0.4 eV from measured ones on average, and anion vacancies' 0.6 eV; formation energies were 0.5 eV off for Schottky and Frenkel pairs, nearly all in halides, and a like calculation of neutral oxygen vacancies was 0.8 eV off; those tests had no larger supercell."}, "notes": ["Charges from +4 to 0 were calculated, in a supercell of 54 atoms whose images lie 12.0 Å apart. There, at one mean-value k-point, away from Γ, VASP relaxed 16 defect structures with PBEsol, and then, with r²SCAN+rVV10, the best at each charge that the defect held. A relaxation stops, often at its first step in the second functional, once it is predicted to gain under 4 meV more in the first or 8 meV in the second, and that gain is counted. One that runs out of steps may have up to 50 meV left. The size correction (after Kumagai and Oba) uses a static permittivity of 15 to 21 by axis.", "The remaining notes are on the crystal's structure and ground state.", "The gap in r²SCAN+rVV10 is typically 20 to 30% too narrow, by our tests."], "caution": "Some of these results are doubtful; see the notes after them.", "structure": {"cell": {"a": 4.161, "c": 9.534}, "sites": [["Hg", "3a", 0.2768, 0, "2/3"], ["S", "3b", 0.5076, 0, "1/6"]], "relaxed_in": "r²SCAN+rVV10", "starting_structure": "a measured one from the Crystallography Open Database"}, "values": {"host_band_gap_eV": 2.21, "stable_charges": [2, 1, 0], "further_charges_may_be_stable": true, "transition_levels": [{"charges": "+2/+1", "above_valence_band_eV": null, "below_conduction_band_eV": null}, {"charges": "+1/0", "above_valence_band_eV": null, "below_conduction_band_eV": null}], "formation_energy_with_fermi_level_at_valence_band_top_eV": {"+2": 0.46, "+1": null, "0": 1.29}, "formation_energy_with_fermi_level_in_mid_gap_eV": 1.29, "growth_for_these_energies": {"favours_the_defect": "most", "chemical_potentials_from_elements_at_0_K_eV": {"S": 0.0, "Hg": -0.48}, "in_equilibrium_with": ["elemental S"]}, "opposite_growth": {"chemical_potentials_from_elements_at_0_K_eV": {"S": -0.48, "Hg": 0.0}, "in_equilibrium_with": ["elemental Hg"], "adds_to_formation_energy_eV": 0.97}, "unpaired_electrons": {"+2": 0, "+1": 1, "0": 0}}, "ground_state": {"method": "r²SCAN+rVV10", "program": "our DFT code", "energy_above_hull_meV_per_atom": 0, "magnetic_order": "none"}, "notes_on_the_results": {"notes": ["Aligned by the mean electrostatic potential, HSE06's valence-band top lies 0.36 eV below r²SCAN+rVV10's, and its conduction-band bottom 0.20 eV above r²SCAN+rVV10's, whose gap is 1.65 eV with the supercell's settings. These values leave out spin–orbit coupling, which narrows the ground state's gap by 0.02 eV. Unless it is said below, a deep level stays put while those edges move, so its depth changes by that edge's shift.", "With r²SCAN+rVV10, VASP also relaxed the states that are stable or nearly so in a larger supercell, of 144 atoms whose images lie 15.7 Å apart, and corrected them likewise. That changed their energies by +0.03 eV at +2, +0.20 eV at +1 and +0.24 eV at 0. The results include those changes, while the structures, the relaxation that follows a capture and any other state's energy are the first cell's. Counting from the valence-band top, the first cell alone gave (+2/+1) at 0.21 eV; (+1/0) at 0.41 eV. Not all of that is settled. A still larger cell might move (+2/+1) and the formation energy by up to as much again, either way.", "It isn't clear whether one of its orbitals shifts with a band edge from r²SCAN to HSE06, which leaves its level (+2/+1) unsettled.", "At a charge of +2, it has 3 S at 2.02 to 2.14 Å, where Hg had 2 S at 2.39 Å, and lies 0.9 Å off the site, and one S atom has moved 0.8 Å towards the defect's site. At a charge of +1, with one unpaired electron and 37% of the atoms' spin on two S, it has 2 S at 2.02 to 2.11 Å, where Hg had 2 S at 2.39 Å (of which 1 S is now 3.02 Å away), and lies 0.6 Å off the site. At a charge of 0, it has 2 S at 2.04 to 2.14 Å, where Hg had 2 S at 2.39 Å (of which 1 S is now 3.00 Å away), and lies 0.7 Å off the site.", "At a charge of +1 the defect can capture an electron from the conduction-band bottom, which frees 1.76 eV. Its luminescence isn't settled, since its level (+1/0) turns on whether one of its orbitals moves with a band edge, which is in doubt, so these numbers are only for information. The atoms then move, by 4.9 amu^½ Å in mass-weighted distance, and give 0.28 eV to phonons, so the emission peaks at 1.47 eV. Of that relaxation, 0.12 eV is the correction for the cell's size, mostly for the ions' polarisation beyond it. The motion and its forces are only those within the cell. By the forces that set off that motion, the phonons' mean energy is 18 meV, and so the Huang–Rhys factor is 16. That makes the band 0.17 eV wide at half its height in the cold, and 0.29 eV at 300 K. The two states' parabolas cross 1.9 eV up, which is the classical barrier to capture without light. Any error in HSE06's gap passes into these energies.", "No run was made at a negative charge, since the search stops where PBEsol shows no level of the defect's own for more electrons, so such a state isn't ruled out.", "These numbers aren't settled, and are only for information. With the Fermi level at the valence-band top, the formation energy came out at 0.84 eV at a charge of +1. Counted from the valence-band top, the runs put the level (+2/+1) at 0.38 eV and the level (+1/0) at 0.45 eV.", "Places off the site weren't searched at a charge of +4, and so small an ion may lie lower at one. Only the nearest neighbours are listed, so longer bonds may be left out."]}, "run_times": {"this_property": ["Our DFT code, r²SCAN single point, 2 runs (6 atoms): 6 s (72 k-points) and 11 s (300 k-points) on 4 vCPUs (AMD EPYC).", "Our DFT code, r²SCAN single point with band energies, 4 runs (6 atoms): from 6 s (72 k-points, bands at 12 k-points) to 11 s (72 k-points, bands at 69 k-points) on 4 vCPUs (AMD EPYC), summing to 30 s.", "Our DFT code, HSE06 single point with band energies (6 atoms, 72 k-points, bands at 2 k-points): 20 s on 16 vCPUs (AMD EPYC).", "Our DFT code, r²SCAN DFPT Γ-point phonons, permittivity and Born charges with their ground state (6 atoms, 144 k-points, further k-points of its own for the field's response): 19 s on 16 vCPUs (AMD EPYC).", "pydefect, finite-size charge corrections, 16 runs: 2 to 3 s each on 4 vCPUs, summing to 36 s.", "Its runs, timed or not, include those on the perfect crystal, and any on an element, but not those behind its hull of competing phases."]}}